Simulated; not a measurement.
{"formula": "Ce2RhSi3", "space_group": "P6/mmm", "property": "a calculation that gave no result", "of": {"calculation": "small strains"}, "method": {"name": "small strains, for the crystal as relaxed in r²SCAN", "program": "The DFT code for the ground state"}, "notes": ["The remaining notes are on the crystal's structure and ground state.", "A measured crystal that otherwise matches it is reported with a distortion to a lower symmetry, which the calculated one lacks.", "r²SCAN leaves the 4f electron of trivalent Ce at the Fermi level, which can make an insulator a metal. A partly filled 4f shell has several states in r²SCAN, and a calculation can end in one that is up to 0.1 eV per atom above the lowest.", "r²SCAN can give a metal moments that are too large, or that the real one lacks, and can choose the wrong order."], "caution": "The crystal's structure or ground state is in some doubt; see the notes after the results.", "structure": {"cell": {"a": 8.216, "c": 4.209}, "sites": [["Ce", "1a", 0, 0, 0], ["Ce", "3f", 0.5, 0, 0], ["Rh", "2d", "1/3", "2/3", 0.5], ["Si", "6m", 0.166, 0.332, 0.5]], "relaxed_in": "r²SCAN", "starting_structure": "a measured one from the Crystallography Open Database"}, "ground_state": {"method": "r²SCAN", "program": "dft", "energy_above_hull_meV_per_atom": 0, "magnetic_order": "ferromagnetic", "kind_of_order_is_decided_in_this_method": false}, "notes_on_the_results": {"notes": ["A strained cell's electrons did not reach self-consistency.", "The remaining notes are on the crystal's structure and ground state.", "The crystal's relaxation began in space group P-62c with 24 atoms in the primitive cell, and ended within 0.03 Å of the higher symmetry of space group P6/mmm.", "The magnetic order is undecided, since the lowest states are too close to rank with confidence.", "A distortion to a lower symmetry shifts atoms by up to 0.03 Å, which is averaged out in the structure that is given."]}, "run_times": {"this_calculation": ["r²SCAN relaxation in a fixed cell for the elastic constants, 2 runs (24 atoms, 648 k-points, spin-polarised, 4 steps): 11 to 21 min each on 16 vCPUs.", "r²SCAN relaxation in a fixed cell for the elastic constants, with its SCF unconverged, 4 runs (24 atoms, 648 k-points, spin-polarised): 52 min to 2.2 h each on 16 vCPUs, summing to 5.2 h.", "Together these used 91 vCPU-hours."]}}